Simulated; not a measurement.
{"formula": "CdBe2Se3", "space_group": "Fdd2", "property": "point defect", "of": {"defect": "Cd on Se's site", "site": ["Se", "16b", 0.0268, 0.4243, 0.6218]}, "method": {"name": "HSE06 supercell at one k-point, with the atoms held where r²SCAN left them after a search in PBEsol, and corrected for its size", "program": "VASP 6.6.1, with our DFT code for the band gap and the permittivities, and pydefect 0.10.1 for the correction"}, "notes": ["Only the nearest neighbours are listed, so longer bonds may be left out.", "The remaining notes are on the crystal's structure and ground state.", "The gap in r²SCAN is typically 20 to 30% too narrow, by our tests."], "caution": "Some of these results are doubtful; see the notes after them.", "structure": {"cell": {"a": 7.817, "b": 23.376, "c": 10.769}, "sites": [["Cd", "16b", 0.0056, 0.172, 0], ["Be", "8a", 0, 0, 0.0007], ["Be", "8a", 0, 0, 0.4989], ["Be", "16b", 0.0016, 0.1649, 0.4972], ["Se", "16b", 0.0033, 0.2635, 0.1389], ["Se", "16b", 0.0268, 0.4243, 0.6218], ["Se", "16b", 0.0283, 0.082, 0.6102]], "relaxed_in": "r²SCAN", "starting_structure": "a calculated one from the Alexandria database"}, "values": {"host_band_gap_eV": 3.34, "stable_charges": [2, 1, 0, -1, -2], "transition_levels": [{"charges": "+2/+1", "above_valence_band_eV": 1.74, "below_conduction_band_eV": 1.6}, {"charges": "+1/0", "above_valence_band_eV": 1.99, "below_conduction_band_eV": 1.35}, {"charges": "0/-1", "above_valence_band_eV": 2.69, "below_conduction_band_eV": 0.65}, {"charges": "-1/-2", "above_valence_band_eV": 3.3, "below_conduction_band_eV": 0.04}]}, "ground_state": {"method": "r²SCAN", "program": "our DFT code", "energy_above_hull_meV_per_atom": 52, "magnetic_order": "none"}, "notes_on_the_results": {"notes": ["Charges from +2 to −4 were calculated, in a supercell of 72 atoms whose images lie 10.8 Å apart. There, at one mean-value k-point, away from Γ, VASP relaxed 25 defect structures with PBEsol, and then, with r²SCAN, the best at each charge that the defect held. A relaxation stops, often at its first step in the second functional, once it is predicted to gain under 4 meV more in the first or 8 meV in the second, and that gain is counted. One that runs out of steps may have up to 50 meV left. The size correction (after Kumagai and Oba) uses a static permittivity of 8.8 to 9.3 by axis. Of three sites it is on the one that is lowest at a charge of −4, by 0.06 and 0.29 eV in PBEsol. Its other charges were started only there, and on another site its levels may differ.", "VASP then ran HSE06 on seven of the defect's structures and on the perfect cell, with the atoms held. Those are the states that were stable in r²SCAN or might become so, and the hybrid hasn't tested any other charge. The valence-band top is the perfect cell's highest level, moved by r²SCAN's step from its k-point to the true top, and the gap of 3.3 eV is HSE06's by our DFT code.", "As the Fermi level rises through the gap, the defect's charge goes from +2 to +1, then 0, then −1, then −2. (+2/+1) lies 1.74 eV above the valence-band top and 1.60 eV below the conduction-band bottom. (+1/0) lies 1.99 eV above the valence-band top and 1.35 eV below the conduction-band bottom. (0/−1) lies 2.69 eV above the valence-band top and 0.65 eV below the conduction-band bottom. (−1/−2) lies 3.30 eV above the valence-band top and 0.04 eV below the conduction-band bottom.", "Counting from the valence-band top, the study from r²SCAN's energies, in the same gap, has (+2/+1) at 1.65 eV; (+1/0) at 1.94 eV; (0/−1) at 2.64 eV; (−1/−2) at 3.29 eV.", "At a charge of −2, it has 2 Be at 2.28 to 2.36 Å and 3 Cd at 2.65 to 2.84 Å, where Se had 2 Be at 2.21 Å and 2 Cd at 2.61 Å, and lies 0.3 Å off the site, and one Cd atom has moved 1.6 Å towards the defect's site. At a charge of −1, with one unpaired electron and 75% of the atoms' spin on two Be and one Cd, it has 2 Be at 2.33 Å and 2 Cd at 2.75 to 2.80 Å, where Se had 2 Be at 2.21 Å and 2 Cd at 2.61 Å, and lies 0.6 Å off the site. At a charge of 0, it has 2 Be at 2.44 to 2.46 Å and 2 Cd at 2.76 Å, where Se had 2 Be at 2.21 Å and 2 Cd at 2.61 Å, and lies 0.4 Å off the site. At a charge of +1, with one unpaired electron and 39% of the atoms' spin on two Cd, it has 2 Be at 2.52 to 2.58 Å and 2 Cd at 2.79 Å, where Se had 2 Be at 2.21 Å and 2 Cd at 2.61 Å, and lies 0.5 Å off the site. At a charge of +2, it has 2 Be at 2.68 Å, 2 Cd at 2.89 Å and 1 Se at 3.17 Å, where Se had 2 Be at 2.21 Å and 2 Cd at 2.61 Å, and lies 0.3 Å off the site.", "That near the conduction-band bottom, and at so high a charge, (−1/−2) may not lie in the gap at all, given the error of the correction for the cell's size.", "HSE06 often makes so wide a gap too narrow, by a few tenths of an eV or, in the widest, by over 2 eV, so levels may lie further from one edge or both than is given, and one just inside the true gap may be missed."], "on_the_method": {"known_error": "This sort of defect wasn't checked systematically, but donors' levels deeper than 0.1 eV were 0.3 eV from measured ones on average, and anion vacancies' 0.5 eV."}}, "run_times": {"this_property": ["Our DFT code, r²SCAN single point (24 atoms, 25 k-points): 26 s on 4 vCPUs (AMD EPYC).", "Our DFT code, HSE06 single point with band energies (24 atoms, 25 k-points, bands at 2 k-points): 4.1 min on 16 vCPUs (AMD EPYC).", "Our DFT code, r²SCAN single point with band energies (24 atoms, 48 k-points, bands at 4 k-points): 36 s on 4 vCPUs (AMD EPYC).", "Our DFT code, r²SCAN DFPT Γ-point phonons, permittivity and Born charges with their ground state (24 atoms, 32 k-points, further k-points of its own for the field's response): 3.4 min on 16 vCPUs (AMD EPYC).", "pydefect, finite-size charge corrections, 33 runs: 2 to 4 s each on 4 vCPUs, summing to 76 s.", "Its runs, timed or not, include those on the perfect crystal, and the semilocal search for the defect's structures."]}}